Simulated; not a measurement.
{"formula": "SrTiO3", "space_group": "R-3", "property": "elastic stiffness", "method": {"name": "r²SCAN, from the stresses under strains of about 1% with the atoms relaxed, at 0 K", "program": "dft", "known_error": "In our tests of r²SCAN on semiconductors and insulators without moments, the bulk modulus was typically 6% from the measured one (167 crystals), and the shear modulus 4%, mostly too high (57)."}, "notes": ["The constants are the independent ones, in Voigt's notation, with x along a and y in the plane of a and b.", "The first three moduli are a polycrystal's, as Hill's means of Reuss's and Voigt's bounds, and they give the sound speeds and the Debye temperature. The hydrostatic bulk modulus is a single crystal's, in the limit of zero pressure. The minimum conductivity is Cahill's estimate of what vibrations alone would carry in the same solid fully disordered, at high temperature, and isn't the crystal's.", "An elastically stable crystal can still have unstable vibrations.", "The remaining notes are on the crystal's structure and ground state.", "In a wide-gap oxide of Ti, V, Nb, Ta, Mo or W, the gap in r²SCAN is typically 0 to 15% below the measured edge of absorption, by our tests."], "caution": "The crystal's structure or ground state is in some doubt; see the notes after the results.", "structure": {"cell": {"a": 5.378, "c": 15.838}, "sites": [["Sr", "6c", 0, 0, 0.131], ["Ti", "6c", 0, 0, 0.3468], ["O", "18f", 0.007, 0.4199, 0.9276]], "relaxed_in": "r²SCAN", "starting_structure": "a calculated one from the Open Quantum Materials Database"}, "values": {"bulk_modulus_GPa": 129, "shear_modulus_GPa": 54.2, "young_modulus_GPa": 143, "poisson_ratio": 0.32, "elastically_stable": true, "elastic_constants_GPa": {"C11": 241, "C12": 118, "C13": 70.5, "C33": 187, "C44": 49.5, "C14": 5.0, "C15": 22.6}, "density_g_per_cm3": 4.61, "hydrostatic_bulk_modulus_GPa": 127, "bulk_modulus_bounds_GPa": [127, 132], "shear_modulus_bounds_GPa": [49.0, 59.5], "universal_anisotropy_index": 1.1, "bulk_over_shear_modulus": 2.38, "young_moduli_along_x_y_z_GPa": [153, 153, 159], "linear_compressibilities_along_x_y_z_per_TPa": [2.03, 2.03, 3.83], "longitudinal_sound_speed_km_per_s": 6.62, "transverse_sound_speed_km_per_s": 3.43, "mean_sound_speed_km_per_s": 3.84, "debye_temperature_K": 483, "minimum_lattice_thermal_conductivity_W_per_m_K": 1.3}, "measured": ["Measured on SrTiO3 (Pm-3m): Debye temperature 490 K.", "Measured on SrTiO3 (Pm-3m): Debye temperature 433 K (oxygen-deficient, n-type).", "Measured on SrTiO3 (Pm-3m): Poisson's ratio 0.237.", "Measured on SrTiO3 (Pm-3m): Poisson's ratio 0.23.", "Measured on SrTiO3 (Pm-3m): Young's modulus 267 GPa.", "Measured on SrTiO3 (Pm-3m): Young's modulus 285 GPa.", "Measured on SrTiO3 (Pm-3m): bulk modulus 174.1 GPa (adiabatic).", "Measured on SrTiO3 (cubic perovskite, Pm-3m): bulk modulus 177 GPa (resonant ultrasound spectroscopy).", "Measured on SrTiO3 (Pm-3m): bulk modulus 179 GPa.", "Measured on SrTiO3 (Pm-3m): density 5.13 g/cm³ (specific gravity).", "Measured on SrTiO3 (cubic perovskite, Pm-3m): density 5.118 g/cm³ (ceramic, X-ray (theoretical) density from measured unit cell volume, X-ray diffraction).", "Measured on SrTiO3 (Pm-3m): density 5.123 g/cm³ (298 K).", "Measured on SrTiO3 (perovskite, Pm-3m): longitudinal speed of sound 8.029 km/s (298 K, Hill average of single-crystal elastic constants, ultrasonic pulse).", "Measured on SrTiO3 (perovskite structure, Pm-3m): longitudinal speed of sound 8.03 km/s (polycrystal).", "Measured on SrTiO3 (Pm-3m): shear modulus 116.8 GPa.", "Measured on SrTiO3 (perovskite, Pm-3m): shear modulus 116.78 GPa (298 K, Hill average of single-crystal elastic constants, ultrasonic pulse).", "Measured on SrTiO3 (Pm-3m): shear modulus 115 GPa.", "Measured on SrTiO3 (perovskite, cubic, Pm-3m): transverse speed of sound 4.778 km/s (298 K, Hill average of single-crystal constants, ultrasonic pulse).", "Measured on SrTiO3 (perovskite, Pm-3m): transverse speed of sound 4.77 km/s (isotropic aggregate value)."], "ground_state": {"method": "r²SCAN", "program": "dft", "energy_above_hull_meV_per_atom": 126, "magnetic_order": "none"}, "notes_on_the_results": {"notes": ["The remaining notes are on the crystal's structure and ground state.", "The crystal lies 126 meV per atom above another structure of this formula, one from the Materials Project in space group I4/mcm."]}, "run_times": {"this_property": ["r²SCAN relaxation in a fixed cell for the elastic constants, 5 runs (10 atoms, 196 k-points): from 5 s (1 step) to 19 s (5 steps) on 16 vCPUs (Intel Xeon), summing to 71 s."]}}